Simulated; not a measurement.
{"formula": "Cu6CrO8", "space_group": "Pm-3", "property": "relaxed structure and formation energy", "method": {"name": "r²SCAN+U (U = 3 eV on Cu and 1 eV on Cr)", "program": "dft", "known_error": "On oxides, oxysalts and halides of mono- and divalent Cu in our tests, each left out of the fit of its elements' energies, it missed measured formation enthalpies by 0.02 eV per atom on average. Its competing phases and elements may have used one too. Put on one zero, their energies agreed within 0.13 meV per atom in nine of ten, but about one magnetic run in fifty ended in another state."}, "notes": ["A learned potential took the relaxation's first steps, and DFT finished it. No distortion of lower symmetry was looked for, except any that an order of spins or orbitals brings, so the crystal may be unstable against one.", "The hull is built from a list of measured and predicted phases of these elements, in the same method. Most of those were relaxed by a learned potential and then loosely by DFT, which in a few left the potential's cell as it was.", "The energies of the metals with a U, and of O₂, F₂ and Cl₂, each have a shift that is fitted to measured formation enthalpies.", "The formation energy is relative to Cu's fitted energy, Cr's fitted energy and O₂'s fitted energy.", "Our list of phases has no other structure of this formula, so none was compared.", "Its gap is called direct or indirect in the zone of the magnetic cell, which is twice as large as the crystal's primitive cell and folds its bands.", "In our tests on ten oxides and oxychlorides of divalent Cu, the gap in r²SCAN with a U missed measured ones by 0.4 eV on average, and was from 1.0 too narrow to 0.4 too wide.", "r²SCAN+U can choose the wrong magnetic order, or give one to a crystal that really has none."], "caution": "Some of these results are doubtful; see the notes after them.", "values": {"formation_energy_eV_per_atom": -0.91, "energy_above_hull_meV_per_atom": 156, "band_gap_eV": 0.95, "gap_is_direct": false, "least_direct_gap_eV": 1.21, "density_g_per_cm3": 5.9, "volume_Å3_per_atom": 10.52, "magnetic_order": "antiferromagnetic", "kind_of_order_is_decided_in_this_method": true, "net_moment_μB_per_formula_unit": 0.0, "dimensions_of_bonding": 3, "is_polar": false, "nearest_neighbours_Å": {"Cu–O": 1.92, "Cr–O": 2.12}, "neighbours": {"Cu": "4 O at 1.92 Å and 2 Cu at 2.68 and 2.72 Å [CuO₄ square, angles 79 to 100°]", "Cr": "8 O at 2.12 Å [CrO₈ cube]", "O": "3 Cu at 1.92 Å and 1 Cr at 2.12 Å"}, "shortest_distances_of_other_pairs_Å": {"Cu–Cr": 3.03}, "lowest_mixture_of_other_formulas": [{"formula": "CuO", "space_group": "C2/c", "share_of_atoms": 0.8, "formation_energy_eV_per_atom": -0.813, "structure_is_from": "the Materials Project"}, {"formula": "CrO2", "space_group": "P4_2/mnm", "share_of_atoms": 0.2, "formation_energy_eV_per_atom": -2.077, "structure_is_from": "the Materials Project"}], "energy_above_that_mixture_meV_per_atom": 156}, "structure": {"cell": {"a": 5.404}, "sites": [["Cu", "6f", 0.2519, 0, 0.5], ["Cr", "1a", 0, 0, 0], ["O", "8i", 0.2263, 0.2263, 0.2263]], "relaxed_in": "r²SCAN+U (U = 3 eV on Cu and 1 eV on Cr)", "before_relaxation": {"source": "a calculated one from the Alexandria database", "space_group": "Pm-3", "cell": {"a": 5.454}, "sites": [["Cu", "6f", 0.2532, 0, 0.5], ["Cr", "1a", 0, 0, 0], ["O", "8i", 0.2278, 0.2278, 0.2278]]}}, "notes_on_the_results": {"notes": ["Through its 4 O, Cu shares edges with 2 Cr, and corners with 8 Cu (Cu–O–Cu 119°). Through its 8 O, Cr shares edges with 12 Cu.", "In its magnetic order, a distortion strains the crystal by up to 3.0% and shifts atoms by up to 0.09 Å, which is averaged out in the structure that is given. Before that averaging, Cr has 8 O at 2.09 to 2.13 Å.", "Occupations of the d shells' natural orbitals, out of 1 for each spin, with U = 1 eV on Cr and 3 eV on Cu: Cu, majority 1.00 × 2, 0.99, 0.98, 0.97 and minority 1.00, 0.99 × 2, 0.97, 0.44; Cr, majority 0.99 × 2, 0.44 × 2, 0.42 and minority 0.27, 0.26 × 2, 0.08 × 2.", "The electrons with a U may settle in several states, and this is the lowest that a search found in this cell."]}, "run_times": {"relaxation_and_ground_state": ["The learned potential PET-OMat, first guess at the structure, which DFT may not use (15 atoms): 9 s on 4 vCPUs (Intel Xeon).", "r²SCAN+U single point, 19 runs: from 6 s (15 atoms, 108 k-points, light settings) to 46 s (15 atoms, 54 k-points, spin-polarised) on 4 vCPUs (AMD EPYC), summing to 5.9 min.", "r²SCAN+U single point, 9 runs (30 atoms, spin-polarised): from 13 s (4×4×4 k-mesh, light settings) to 47 s (5×5×5 k-mesh) on 16 vCPUs (AMD EPYC), summing to 4.1 min.", "r²SCAN+U search for the lowest filling of the orbitals, 3 runs (spin-polarised, light settings): from 28 s (30 atoms, 2×2×2 k-mesh) to 82 s (15 atoms, 3×3×3 k-mesh) on 4 vCPUs (AMD EPYC), summing to 2.6 min.", "r²SCAN+U relaxation, 3 runs (spin-polarised): from 14 s (15 atoms, 128 k-points, 5 steps) to 69 s (30 atoms, 4×4×4 k-mesh, 6 steps) on 16 vCPUs (AMD EPYC), summing to 1.9 min.", "r²SCAN+U single point with band energies, 3 runs (30 atoms, 5×5×5 k-mesh, spin-polarised): from 63 s (bands at 15 k-points) to 1.7 min (bands at 81 k-points) on 16 vCPUs, summing to 4.2 min.", "Together these used 3.3 vCPU-hours."]}}